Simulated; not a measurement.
{"formula": "Rb3FeCl5", "space_group": "I422", "property": "effective masses", "method": {"name": "r²SCAN+U+rVV10 without spin–orbit coupling or phonons, as the bare bands' conductivity masses, averaged over each edge's carriers at 300 K", "program": "The DFT code and BoltzTraP2 26.3.1"}, "notes": ["A carrier's mass is the harmonic mean over directions.", "The distance to the next band is the least at one k-point, among the states within 0.1 eV of the edge.", "The moments are held in their order, which a real crystal may have lost at 300 K. Another order, even of nearly the same energy, can halve or double a heavy mass.", "Values are capped at 50 mₑ. A heavier mass is only rough, and the interpolation's noise can make it far too light.", "These masses can depend strongly on the U, and with the same U two codes differed by a quarter in one of our tests. Real carriers in such a crystal may hop as small polarons, which are left out.", "Coordinates of k are in the reciprocal axes of the conventional cell.", "The remaining notes are on the crystal's structure and ground state.", "In our tests on five chlorides and bromides, the gap in r²SCAN with a U was up to 1.5 eV too narrow.", "r²SCAN+U+rVV10 can choose the wrong magnetic order, or give one to a crystal that really has none.", "With a U, an order of the d orbitals can distort a crystal far more than it really does."], "caution": "Some of these results are doubtful; see the notes after them.", "values": {"electron_mass_mₑ": "over 50", "electron_masses_by_direction_mₑ": {"in the ab plane": "over 50", "along c": "over 50"}, "electron_density_of_states_mass_mₑ": 26, "effective_density_of_conduction_states_at_300_K_per_cm3": 3.3e+21, "conduction_bottom_at": "Γ", "distance_to_the_next_conduction_band_of_its_spin_eV": 0.29, "hole_mass_mₑ": "over 50", "hole_masses_by_direction_mₑ": {"in the ab plane": "over 50", "along c": "over 50"}, "hole_density_of_states_mass_mₑ": 24, "effective_density_of_valence_states_at_300_K_per_cm3": 2.9e+21, "valence_top_at": "zone-boundary point k = (0.5, 0.5, 0)", "distance_to_the_next_valence_band_of_its_spin_eV": 0.81}, "structure": {"cell": {"a": 8.626, "c": 14.311}, "sites": [["Rb", "2a", 0, 0, 0], ["Rb", "2b", 0, 0, 0.5], ["Rb", "8j", 0.1579, 0.6579, 0.25], ["Fe", "4c", 0, 0.5, 0], ["Cl", "4e", 0, 0, 0.2437], ["Cl", "16k", 0.1448, 0.3452, 0.4021]], "relaxed_in": "r²SCAN+U+rVV10 (U = 2.5 eV on Fe)", "starting_structure": "a calculated one from the Materials Project"}, "ground_state": {"method": "r²SCAN+U+rVV10", "program": "dft", "energy_above_hull_meV_per_atom": 15, "magnetic_order": "antiferromagnetic", "kind_of_order_is_decided_in_this_method": false}, "notes_on_the_results": {"notes": ["Electrons, whose edge lies at Γ: 1900 mₑ in the ab plane and 72000 along c, with a harmonic mean of 2800. Their density-of-states mass, with all bands and valleys, is 26.0 mₑ. At the edge's own wavevector, the next band of its spin lies 0.29 eV higher. Among the states within 0.1 eV of the edge, that vertical distance is no smaller.", "The valence band comes within 0.02 eV of its top at Γ too.", "Holes, whose edge lies at the zone-boundary point k = (0.5, 0.5, 0): 290 mₑ in the ab plane and 260 along c, with a harmonic mean of 280. Their band comes within 0.02 eV of that edge at Γ, where the gap counts as direct. Their density-of-states mass, with all bands and valleys, is 24.0 mₑ. At the edge's own wavevector, the next band of its spin lies 0.86 eV lower. Among the states within 0.1 eV of the edge, that vertical distance falls to about 0.81 eV.", "The remaining notes are on the crystal's structure and ground state.", "The crystal's relaxation began in space group I4/mcm with 18 atoms in the primitive cell, and didn't keep that symmetry.", "The magnetic order is undecided, since the lowest states are too close to rank with confidence.", "The gap depends on the order: in r²SCAN+U+rVV10 and on the same k-points, another state, with a net moment of 4.0 μB per formula unit, has a gap that is 0.05 eV narrower."], "on_the_method": {"known_error": "We have no test on magnets or on bands as narrow as its electrons' and holes', whose masses depend strongly on the functional and the U, and whose real carriers often hop as small polarons."}}, "run_times": {"this_property": ["r²SCAN+U+rVV10 single point with band energies, 5 runs (18 atoms, 75 k-points, spin-polarised): from 33 s (bands at 1 k-point) to 3.6 min (bands at 320 k-points) on 16 vCPUs (Intel Xeon), summing to 8.9 min.", "BoltzTraP2, band interpolation and Boltzmann transport (18 atoms, 8 bands, 27 irreducible k-points): 3 s on 4 vCPUs (AMD EPYC).", "Together these used 2.4 vCPU-hours."]}}